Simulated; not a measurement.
{"formula": "IOF3", "space_group": "P2_12_12_1", "property": "surface energy and band edges", "of": {"face": "(0 1 0)", "termination": "F, with F at 0.61 Å, I at 1.01 Å and O at 1.50 Å beneath it as cut"}, "method": {"name": "r²SCAN+rVV10 on a slab, with HSE06 for the band edges that are marked so", "program": "dft", "known_error": "In our tests on ten faces, ionisation energies were on average 0.4 eV off in HSE06 and 0.8 in r²SCAN, and up to 1.1 and 1.7 too low (MgO), and seven faces' affinities 0.3 and 0.4 eV off on average, and up to 0.9 and 1.2; the surface energy is untested."}, "notes": ["Layers, chains or molecules can stay where the learned potential left them, with forces under the limit, so the outer atoms' moves are unsure.", "The cut isn't flat, but goes round some atoms.", "The cut breaks no bond between nearest neighbours.", "The slab is bare and stoichiometric. A learned potential (PET-OMat) chose its cut and starting positions, from which r²SCAN+rVV10 relaxed it, with its middle held. A reconstruction may have been missed.", "The remaining notes are on the crystal's structure and ground state.", "The gap of a halide in r²SCAN+rVV10 is typically 25 to 35% too narrow, by our tests.", "With spin–orbit coupling a gap in r²SCAN+rVV10 is usually too narrow, so it needn't be nearer the real one than the gap without."], "caution": "The crystal's structure or ground state is in some doubt; see the notes after the results.", "structure": {"cell": {"a": 4.954, "b": 5.37, "c": 11.132}, "sites": [["I", "4a", 0.1563, 0.0667, 0.0903], ["O", "4a", 0.1854, 0.6578, 0.5315], ["F", "4a", 0.0335, 0.2813, 0.2197], ["F", "4a", 0.038, 0.0081, 0.6839], ["F", "4a", 0.1787, 0.1222, 0.4611]], "relaxed_in": "r²SCAN+rVV10", "starting_structure": "a calculated one from the Materials Project", "slab": {"atoms": 60, "thickness_A": 16.1, "surface_cell": {"a": 4.95, "b": 11.13, "gamma": 90.0}}}, "values": {"surface_energy_J_per_m2": 0.23, "ionisation_energy_eV": 8.3, "electron_affinity_eV": 4.34, "ionisation_energy_hse06_eV": 8.95, "electron_affinity_hse06_eV": 4.1, "gap_at_face_eV": 3.97, "tensile_surface_stress_averaged_over_directions_N_per_m": 0.1, "outer_atoms_move_out_from_slab_middle_A": {"F": -0.01}}, "ground_state": {"method": "r²SCAN+rVV10", "program": "dft", "energy_above_hull_meV_per_atom": 6, "magnetic_order": "none"}, "notes_on_the_results": {"notes": ["The values leave out spin–orbit coupling, which takes the crystal's gap from 3.97 to 3.65 eV, and can move both band edges.", "The remaining notes are on the crystal's structure and ground state.", "Learned potentials relaxed some other structures of this formula and put them higher, and DFT didn't calculate them, so one may still be lower."]}, "run_times": {"this_property": ["The learned potential PET-OMat, first guess at the structure, which DFT may not use (20 atoms): 18 s on 4 vCPUs (AMD EPYC).", "The learned potential PET-OMat, screening and relaxations of candidate slabs, 3 runs (at most 128 atoms): from 80 s (1 face) to 11 min (14 faces) on 16 vCPUs (AMD EPYC), summing to 15 min.", "r²SCAN+rVV10 relaxation in a fixed cell, 6 runs (cell with vacuum): from 48 s (40 atoms, 12 k-points, 7 steps) to 3.1 min (100 atoms, 8 k-points, 7 steps) on 16 vCPUs (Intel Xeon), summing to 8.6 min.", "r²SCAN+rVV10 single point, 9 runs (cell with vacuum): from 15 s (60 atoms, 3 k-points) to 96 s (100 atoms, 10 k-points) on 16 vCPUs, summing to 5.4 min.", "r²SCAN+rVV10 single point, 3 runs (20 atoms): from 20 s to 49 s (both of those: 50 k-points) on 4 vCPUs (Intel Xeon), summing to 1.8 min.", "r²SCAN+rVV10 single point with band energies, 3 runs (cell with vacuum): from 80 s (60 atoms, 10 k-points, bands at 18 k-points) to 3.7 min (100 atoms, 10 k-points, bands at 18 k-points) on 16 vCPUs (Intel Xeon), summing to 7.8 min.", "r²SCAN+rVV10 single point with band energies, 2 runs (20 atoms, bands at 1 k-point): 18 s (18 k-points) and 22 s (24 k-points) on 4 vCPUs (Intel Xeon).", "HSE06 single point with band energies (20 atoms, 18 k-points, bands at 2 k-points): 53 s on 16 vCPUs (Intel Xeon).", "HSE06 single point, 3 runs (cell with vacuum): from 53 s (40 atoms, 9 k-points) to 1.8 min (40 atoms, 6 k-points) on 16 vCPUs (Intel Xeon), summing to 4.1 min.", "Together these used 11 vCPU-hours.", "These runs were for 3 cuts of its faces together."]}}